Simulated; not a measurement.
{"formula": "BaSm2ZnO5", "space_group": "Pnma", "property": "the electronic and static permittivities, Born charges and optical vibrations at Γ", "method": {"name": "a repeat of the dielectric response, starting from the crystal as relaxed in r²SCAN", "program": "VASP 6.6.1", "run_in": "r²SCAN", "the_first_calculation_was_run_in": "r²SCAN", "as_run": ["VASP calculated the response to a field from finite fields, and the vibrations at Γ from displacements in r²SCAN, for the crystal as our DFT code relaxed it."], "by_quantity": ["birefringence: r²SCAN, of the electrons alone, at long wavelengths; in size", "refractive index: r²SCAN, of the electrons alone, at long wavelengths"], "the_first_calculation_in_general": "Perturbation theory gives the electronic permittivity and, except in most magnets, the Born charges. Where it can't take the ground state's functional, another stands in. Harmonic vibrations give the ions' part. Against measurements, r²SCAN's electronic permittivity was typically 5% off (HSE06's 2%), at worst 31% high or 66% low, and the top frequency 3%. Across 120 crystals, r²SCAN's static permittivity was typically 4% off below 20, and 21% above. Our DFT code gives the electrons' response and force constants. A repeat uses VASP. Our own scripts take slopes where runs give only forces or Berry phases, impose symmetry and sum rules, find the modes, and apply Gonze and Lee's formulas.", "caveats": ["VASP's response to a field is on a fixed k-mesh, and unlike our DFT code's has no test of its own error.", "Our PAW files hold the 4f electrons of Sm in the core, as those of a trivalent ion, so its 4f moments and levels are left out unless a method treats that shell by name."]}, "notes": ["VASP calculated the response to a field from finite fields, and the vibrations at Γ from displacements in r²SCAN, for the crystal as our DFT code relaxed it.", "VASP's response to a field is on a fixed k-mesh, and unlike our DFT code's has no test of its own error. We set its finite fields up to 2.5 times as strong as those from which VASP warns of tunnelling.", "The f projector that our DFT code uses for Sm was set by agreement with VASP, so the two codes aren't wholly independent here."], "structure": {"cell": {"a": 12.556, "b": 5.808, "c": 7.204}, "sites": [["Ba", "4c", 0.0988, 0.25, 0.0764], ["Sm", "4c", 0.2074, 0.25, 0.6186], ["Sm", "4c", 0.4251, 0.25, 0.8989], ["Zn", "4c", 0.3498, 0.25, 0.3089], ["O", "4c", 0.4011, 0.25, 0.5676], ["O", "8d", 0.0654, 0.5065, 0.6691], ["O", "8d", 0.2247, 0.0048, 0.3532]], "relaxed_in": "r²SCAN", "starting_structure": "a measured one from the Crystallography Open Database"}, "values": {"electronic_permittivity": 4.31, "static_permittivity": 21.5, "refractive_index": 2.077, "birefringence": 0.028, "lowest_optical_vibration_at_Γ_in_cm⁻¹": 49, "highest_vibration_at_Γ_without_the_longitudinal_shift_in_cm⁻¹": 589, "highest_vibration_at_Γ_with_the_longitudinal_shift_in_cm⁻¹": 591}, "notes_on_the_results": {"notes": ["Electronic permittivity ε∞, with the ions held: 4.38 along a, 4.31 along b and 4.26 along c, with a mean of 4.31. Well below the gap and above the vibrations, the mean gives a refractive index of 2.077, and the birefringence is 0.028.", "Born charges in e, as means over directions, with their range over an element's sites: Ba +2.77, Sm +3.83 to +3.91, Zn +2.12, O −2.57 to −2.49.", "Static permittivity, with the ions free and the cell held: 20.0 along a, 25.1 along b and 19.3 along c, with a mean of 21.5. Of the 17.2 that the ions add to the mean, 2.39 comes from the vibration at 77 cm⁻¹ (kinetic energy 54% O and 36% Ba), 2.19 from that at 295 cm⁻¹ (80% O and 11% Zn) and 1.99 from that at 205 cm⁻¹ (90% O). The lowest vibration that adds 0.1 or more is at 67 cm⁻¹ (76% Ba and 20% Sm), and adds 0.34. The polar vibrations' mean frequency, weighted by what each adds and taken over inverse squares, is 128 cm⁻¹.", "Optical vibrations at Γ, without the longitudinal shift, run from 49 to 589 cm⁻¹, and number 105. The lowest one's kinetic energy is 47% Sm, 26% Ba and 20% O, and the highest one's 99% O. With the field that a long polar wave brings, the highest frequency in any direction is 591 cm⁻¹."]}, "run_times": {"this_calculation": ["VASP, r²SCAN finite-field permittivity and Born charges with their ground state (36 atoms, 32 k-points): 3.2 h on 16 vCPUs (Intel Xeon).", "VASP, r²SCAN forces in one displaced cell for Γ phonons, 32 runs (36 atoms, 16 k-points): 4.6 to 19 min each on 16 vCPUs, summing to 3.9 h.", "Together these used 113 vCPU-hours."]}}